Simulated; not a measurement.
{"material": "amorphous SiO₂/largely crystalline HfO₂ with an oxide layer of 75% Tl and 25% Ti", "family": "dipole layers between amorphous silica and largely crystalline hafnia", "design": {"dopant": "Tl", "codopant": "Ti", "share": 25}, "added_cations_1e14_per_cm2": {"Ti": 1.81, "Tl": 5.44}, "method": "Learned potentials made this structure. NEP89 quenched the two films, and PET-MAD relaxed them, and then, with every mass set to 25 u, melted the middle of the stack at 5000 K, held it at 3200 K for 4.5 ps, cooled it to 1400 K in 9 ps and then to 100 K, and relaxed it. r²SCAN at 500 eV (PAW, Γ point, dipole correction) then relaxed it for up to 12 steps, towards 0.12 eV/Å. Atoms tagged 0 stayed where the potentials put them, and those tagged 2 moved as one body. The undoped stacks' and crystalline oxides' values were calculated beforehand in the DFT code, with the same PAW files. A threshold shift is the vacuum step of a blank, which is the same stack with a layer of HfO₂, less this stack's.", "check_against_measurements": "This method missed its check: for six elements, differences between mean shifts were 0.32 V off, where 0.25 was allowed and predicting no change gives 0.44. That supports a large change's direction, and not its size. The other quantities are unchecked. Measured with Ti alone, in other stacks: about +0.25 V for 1 nm of its oxide (Maeng et al., Applied Physics Letters 96, 082905, 2010). No measured shift was compared for Tl.", "limits": "There is no silicon channel, gate metal or fixed charge, and the layer was put at the interface by hand. The potentials have no explicit long-range electrostatics. PET-MAD's energies favour large dipoles more than r²SCAN's do, so it probably exaggerates differences between layers. The slab's free faces can set its gap. The melt's height is fixed by an assumed volume for each oxide, which the added thickness mostly repeats.", "note": "This is one small glass. Its step scatters from glass to glass by 0.6 to 1.2 V, depending on the layer, so only the mean of many is a prediction. A state's shares are as the DFT code divides it among the atoms, and another division would give other shares.", "zero_of_the_shifts": "The blank only adds HfO₂ to HfO₂, which should shift nothing, yet its vacuum step lies 0.26 ± 0.05 V from that of the stack with no layer, for an unknown cause. So the zero of these shifts is unsure by about that much, and those from the blank were mostly more negative than the measured ones.", "threshold_shift_of_all_cells_V": {"mean": -0.962, "standard_error": 0.072, "cells": 125, "mean_from_the_stack_with_no_layer": -0.69}, "r2SCAN": {"vacuum_step_hafnia_less_silica_eV": -0.526, "slab_gap_eV": 3.149, "highest_filled_state_shares": {"O": 0.55, "Si": 0.01, "Hf": 0.01, "Tl": 0.4, "Ti": 0.02}, "lowest_empty_state_shares": {"O": 0.27, "Si": 0.02, "Hf": 0.07, "Tl": 0.07, "Ti": 0.58}, "threshold_shift_V": -0.501, "largest_force_left_eV_per_angstrom": 0.064, "dopants": {"Ti": {"effective_coordination_number": 4.13, "oxygen_bond_angstrom": 1.853, "share_of_its_oxygens_on_Si": 0.22, "share_of_its_oxygens_on_Hf": 0.56}, "Tl": {"effective_coordination_number": 3.4, "oxygen_bond_angstrom": 2.605, "share_of_its_oxygens_on_Si": 0.29, "share_of_its_oxygens_on_Hf": 0.59}}, "Si_O_Si_bridges": 46, "oxygens_on_one_Si": 4, "O_O_bonds": 0}, "structure_from_the_learned_potentials": {"cell_angstrom": [10.5, 10.5, 29.0], "elements": "O Si O Si O O O O O O Si O Si O O O O Si O Si O O O Si O O Si O O O O Si Si Si O O Si O Si O O O O O O O Si Si Si O Si O Si Si O Si O O O O Si O Si Si O O O O O O Si O O Hf O O O O O O O Hf O O Hf O O Hf Hf Hf Hf O O O O O Hf O O O O O Hf O Hf Hf Hf O Hf O Hf Hf O O O Hf O Hf Hf O O O O Hf O O O O O O Hf O O Hf O O Hf O O Hf Hf O O O O Tl O O O Tl O Tl Ti Tl O Ti Tl Tl O", "tags": "100011000101101101011011100110011111000111001110001001111000010000000100112112122211122211122211212112212121122112112112212212222112221121122211111111111111111", "positions_angstrom": [[1.173, 2.942, 10.494], [8.499, 0.38, 6.476], [6.005, 5.307, 8.069], [9.253, 5.872, 7.011], [7.136, 2.244, 12.031], [7.01, 3.838, 9.96], [2.183, 1.842, 8.257], [8.112, 10.235, 7.92], [0.698, 2.908, 6.337], [6.792, 8.768, 9.078], [9.8, 2.844, 7.184], [0.353, 4.216, 12.717], [0.973, 1.794, 9.372], [5.594, 0.103, 7.45], [2.998, 3.79, 12.158], [8.994, 0.648, 11.15], [1.512, 9.627, 7.926], [6.575, 8.301, 11.913], [10.091, 1.973, 8.52], [8.227, 7.936, 9.422], [4.399, 3.913, 9.852], [7.318, 10.379, 5.464], [6.603, 0.941, 9.822], [4.158, 4.543, 11.334], [6.822, 9.963, 11.888], [7.854, 5.862, 6.179], [1.434, 7.113, 6.162], [0.178, 9.303, 12.162], [2.854, 8.318, 9.891], [1.994, 0.681, 5.897], [9.397, 4.352, 7.55], [0.737, 7.907, 12.811], [10.119, 10.022, 10.813], [1.454, 3.173, 12.105], [10.359, 6.676, 12.181], [4.958, 8.192, 11.544], [5.011, 2.874, 6.262], [5.503, 6.865, 5.961], [4.252, 7.87, 5.969], [7.587, 7.426, 10.882], [2.348, 7.871, 12.406], [0.864, 0.369, 10.176], [9.069, 6.907, 8.275], [4.816, 9.271, 5.253], [9.489, 8.897, 9.838], [3.647, 6.039, 11.066], [7.065, 3.836, 11.592], [2.5, 8.381, 8.318], [2.096, 2.129, 6.653], [8.59, 2.023, 6.454], [3.477, 7.62, 11.234], [5.71, 4.23, 5.68], [5.738, 3.947, 8.945], [9.674, 5.345, 12.873], [8.324, 4.681, 12.174], [7.391, 0.835, 11.257], [9.317, 5.753, 14.401], [1.685, 7.072, 7.782], [0.053, 6.23, 6.044], [9.991, 10.393, 6.17], [1.025, 9.971, 6.396], [5.618, 4.45, 12.102], [6.66, 10.376, 8.632], [6.28, 5.552, 6.468], [3.852, 8.416, 7.436], [5.303, 1.534, 5.38], [3.381, 3.003, 6.227], [5.571, 2.79, 7.806], [1.128, 8.597, 5.567], [1.459, 1.834, 12.949], [5.718, 0.02, 5.827], [2.946, 6.941, 5.476], [1.188, 2.474, 19.9], [8.133, 8.993, 17.971], [6.459, 9.099, 21.927], [6.454, 5.043, 18.205], [1.24, 7.761, 19.947], [6.456, 3.852, 21.928], [6.472, 10.297, 18.059], [8.209, 3.526, 23.739], [8.209, 8.777, 23.74], [4.707, 4.966, 22.222], [8.516, 8.019, 16.264], [1.202, 10.457, 20.04], [9.918, 1.218, 19.55], [9.957, 9.1, 21.924], [1.215, 1.084, 23.687], [8.207, 10.215, 22.214], [1.178, 3.884, 18.461], [2.932, 1.344, 19.586], [8.238, 3.887, 18.313], [9.961, 1.125, 21.732], [4.709, 1.084, 23.686], [2.955, 3.853, 21.929], [4.78, 3.764, 16.269], [9.95, 10.194, 18.1], [4.709, 10.214, 22.214], [4.733, 10.434, 20.063], [1.206, 3.524, 23.747], [8.023, 3.623, 16.244], [2.956, 5.174, 18.143], [6.458, 6.376, 21.737], [2.957, 7.63, 23.318], [8.213, 5.244, 20.075], [2.957, 2.377, 23.314], [4.636, 3.899, 18.365], [9.958, 2.379, 23.315], [2.838, 2.683, 17.983], [1.279, 9.108, 18.46], [1.203, 8.777, 23.741], [1.208, 4.964, 22.221], [10.02, 6.548, 19.563], [6.376, 2.499, 17.942], [2.96, 1.13, 21.726], [8.192, 10.459, 20.049], [2.987, 6.572, 19.631], [4.704, 3.524, 23.742], [6.472, 6.516, 19.58], [4.718, 9.102, 18.516], [9.961, 3.849, 21.928], [8.201, 1.087, 23.684], [1.218, 5.208, 20.053], [1.214, 6.336, 23.69], [1.206, 10.216, 22.213], [8.321, 7.697, 19.476], [2.962, 6.38, 21.734], [2.956, 9.104, 21.932], [9.957, 6.376, 21.737], [8.21, 6.336, 23.692], [10.068, 2.602, 17.975], [6.502, 1.208, 19.588], [6.456, 1.126, 21.728], [4.709, 8.774, 23.74], [6.459, 7.628, 23.319], [2.979, 10.409, 18.1], [8.199, 2.446, 19.732], [9.958, 7.632, 23.316], [4.69, 5.22, 20.052], [4.707, 7.73, 19.968], [6.456, 2.379, 23.312], [8.21, 4.966, 22.219], [4.708, 6.333, 23.696], [3.028, 7.929, 18.018], [4.687, 2.434, 19.784], [0.589, 7.908, 14.433], [10.155, 2.804, 15.271], [6.034, 1.375, 15.208], [9.904, 5.089, 18.184], [0.917, 5.583, 16.072], [7.989, 9.938, 14.509], [6.896, 7.942, 13.419], [3.09, 0.401, 12.135], [10.261, 6.854, 15.771], [3.239, 6.251, 15.75], [6.252, 7.825, 17.975], [6.35, 2.82, 16.084], [6.778, 6.307, 15.186], [3.413, 1.611, 15.552], [0.073, 7.617, 17.701]]}, "structure_after_r2SCAN": {"cell_angstrom": [10.5, 10.5, 29.0], "elements": "O Si O Si O O O O O O Si O Si O O O O Si O Si O O O Si O O Si O O O O Si Si Si O O Si O Si O O O O O O O Si Si Si O Si O Si Si O Si O O O O Si O Si Si O O O O O O Si O O Hf O O O O O O O Hf O O Hf O O Hf Hf Hf Hf O O O O O Hf O O O O O Hf O Hf Hf Hf O Hf O Hf Hf O O O Hf O Hf Hf O O O O Hf O O O O O O Hf O O Hf O O Hf O O Hf Hf O O O O Tl O O O Tl O Tl Ti Tl O Ti Tl Tl O", "tags": "100011000101101101011011100110011111000111001110001001111000010000000100112112122211122211122211212112212121122112112112212212222112221121122211111111111111111", "positions_angstrom": [[1.247, 2.898, 10.446], [8.499, 0.38, 6.476], [6.005, 5.307, 8.069], [9.253, 5.872, 7.011], [7.126, 2.171, 12.039], [7.016, 3.743, 9.911], [2.183, 1.842, 8.257], [8.112, 10.235, 7.92], [0.698, 2.908, 6.337], [6.79, 8.753, 9.042], [9.8, 2.844, 7.184], [0.404, 4.049, 12.634], [0.973, 1.748, 9.358], [5.594, 0.103, 7.45], [3.058, 3.743, 12.147], [9.019, 0.609, 11.186], [1.512, 9.627, 7.926], [6.592, 8.196, 11.907], [10.091, 1.973, 8.52], [8.213, 7.919, 9.403], [4.401, 3.898, 9.837], [7.318, 10.379, 5.464], [6.605, 0.876, 9.87], [4.2, 4.515, 11.325], [6.894, 9.846, 11.91], [7.854, 5.862, 6.179], [1.434, 7.113, 6.162], [0.173, 9.177, 12.12], [2.878, 8.293, 9.877], [1.994, 0.681, 5.897], [9.397, 4.352, 7.55], [0.767, 7.777, 12.736], [10.124, 9.972, 10.816], [1.55, 3.061, 12.046], [10.44, 6.529, 12.054], [4.975, 8.177, 11.518], [5.011, 2.874, 6.262], [5.503, 6.865, 5.961], [4.252, 7.87, 5.969], [7.578, 7.353, 10.827], [2.377, 7.824, 12.363], [0.853, 0.325, 10.156], [9.069, 6.907, 8.275], [4.816, 9.271, 5.253], [9.461, 8.892, 9.816], [3.694, 6.006, 11.051], [7.092, 3.741, 11.536], [2.5, 8.381, 8.318], [2.096, 2.129, 6.653], [8.59, 2.023, 6.454], [3.51, 7.583, 11.212], [5.71, 4.23, 5.68], [5.738, 3.947, 8.945], [9.742, 5.183, 12.699], [8.404, 4.563, 11.974], [7.41, 0.741, 11.303], [9.313, 5.494, 14.213], [1.685, 7.072, 7.782], [0.053, 6.23, 6.044], [9.991, 10.393, 6.17], [1.025, 9.971, 6.396], [5.671, 4.401, 12.06], [6.66, 10.376, 8.632], [6.28, 5.552, 6.468], [3.852, 8.416, 7.436], [5.303, 1.534, 5.38], [3.381, 3.003, 6.227], [5.571, 2.79, 7.806], [1.128, 8.597, 5.567], [1.6, 1.699, 12.846], [5.718, 0.02, 5.827], [2.946, 6.941, 5.476], [1.422, 1.404, 19.711], [8.334, 8.071, 17.914], [6.676, 8.023, 21.682], [6.668, 4.034, 17.961], [1.45, 6.699, 19.702], [6.673, 2.776, 21.683], [6.647, 9.316, 17.837], [8.426, 2.45, 23.494], [8.426, 7.701, 23.495], [4.924, 3.89, 21.977], [8.648, 7.384, 16.077], [1.446, 9.401, 19.818], [10.134, 0.201, 19.334], [10.174, 8.024, 21.679], [1.432, 0.007, 23.442], [8.424, 9.139, 21.969], [1.401, 2.806, 18.295], [3.17, 0.276, 19.356], [8.483, 2.864, 18.068], [10.178, 0.049, 21.488], [4.926, 0.007, 23.441], [3.172, 2.777, 21.684], [4.963, 2.819, 16.023], [10.19, 9.231, 17.911], [4.926, 9.138, 21.97], [4.927, 9.385, 19.827], [1.423, 2.448, 23.502], [8.258, 2.728, 15.982], [3.123, 4.134, 17.875], [6.675, 5.3, 21.492], [3.174, 6.554, 23.074], [8.455, 4.17, 19.805], [3.174, 1.301, 23.069], [4.848, 2.886, 18.119], [10.175, 1.303, 23.07], [3.062, 1.631, 17.766], [1.492, 8.092, 18.255], [1.42, 7.701, 23.496], [1.425, 3.888, 21.976], [10.225, 5.506, 19.318], [6.606, 1.512, 17.658], [3.177, 0.054, 21.482], [8.394, 9.397, 19.79], [3.188, 5.52, 19.386], [4.92, 2.448, 23.498], [6.691, 5.478, 19.346], [4.919, 8.052, 18.288], [10.178, 2.773, 21.683], [8.418, 0.011, 23.439], [1.433, 4.151, 19.832], [1.431, 5.26, 23.446], [1.424, 9.14, 21.968], [8.515, 6.639, 19.314], [3.179, 5.304, 21.489], [3.173, 8.028, 21.687], [10.174, 5.299, 21.492], [8.427, 5.259, 23.447], [10.269, 1.587, 17.802], [6.691, 0.213, 19.338], [6.673, 0.05, 21.483], [4.926, 7.697, 23.495], [6.676, 6.551, 23.074], [3.196, 9.378, 17.85], [8.386, 1.398, 19.486], [10.175, 6.556, 23.071], [4.884, 4.161, 19.796], [4.906, 6.672, 19.727], [6.673, 1.302, 23.067], [8.427, 3.889, 21.974], [4.925, 5.257, 23.451], [3.222, 6.89, 17.786], [4.922, 1.394, 19.524], [0.618, 7.684, 14.344], [10.617, 2.575, 15.111], [6.251, 0.53, 14.896], [10.187, 4.067, 17.9], [1.026, 5.122, 15.617], [8.316, 9.468, 14.481], [6.891, 7.704, 13.373], [3.338, 0.408, 11.949], [10.359, 6.416, 15.545], [3.386, 5.285, 15.469], [6.494, 6.828, 17.785], [6.576, 1.945, 15.82], [6.866, 5.844, 15.009], [3.612, 0.681, 15.383], [0.133, 6.709, 17.546]]}, "run_times": ["melt and quench of 2 cells with the learned potential PET-MAD, 64 runs (159 atoms): 1,997 to 5,311 s each on 4 vCPUs (AMD EPYC, Intel Xeon).", "r²SCAN relaxation, 125 runs (159 atoms): 112 to 1,273 s each on 16 vCPUs (AMD EPYC, Intel Xeon).", "HSE06 single point, 4 runs (159 atoms): 459 to 720 s each on 16 vCPUs (AMD EPYC)."]}